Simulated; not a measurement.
{"formula": "AlP", "space_group": "F-43m", "property": "point defect", "of": {"defect": "Co on Al's site"}, "method": {"name": "r²SCAN supercell at one k-point, searched from several starting structures in PBEsol, corrected for its size, and set against HSE06's band edges, with the energies of the states that are stable or nearly so from a larger supercell of 128 atoms", "program": "VASP 6.6.1, with our DFT code for the band edges and the permittivity, and pydefect 0.10.1 for the correction", "known_error": "Twenty-nine levels of Ti to Cu, nearly all in tetrahedral semiconductors, were 0.2 eV from measured ones on average, but both in gaps of over 3.5 eV were 0.8 too high; formation energies were 0.5 eV off for Schottky and Frenkel pairs, nearly all in halides, and a like calculation of neutral oxygen vacancies was 0.8 eV off; those tests had no larger supercell."}, "notes": ["Where Co has a partly filled d or f shell, its levels are less sure, since r²SCAN misplaces such a shell.", "An electron that might trap itself beside it wasn't sought. Only the nearest neighbours are listed, so longer bonds may be left out.", "The remaining notes are on the crystal's structure and ground state.", "The gap in r²SCAN is typically 20 to 30% too narrow, by our tests."], "caution": "Some of these results are doubtful; see the notes after them.", "values": {"host_band_gap_eV": 2.29, "stable_charges": [1, 0, -1], "transition_levels": [{"charges": "+1/0", "above_valence_band_eV": 0.42, "below_conduction_band_eV": 1.87}, {"charges": "0/-1", "above_valence_band_eV": 0.88, "below_conduction_band_eV": 1.41}], "formation_energy_with_fermi_level_at_valence_band_top_eV": {"+2": 1.64, "+1": 1.62, "0": 2.05, "-1": 2.93, "-2": 5.61}, "formation_energy_with_fermi_level_in_mid_gap_eV": 1.78, "growth_for_these_energies": {"favours_the_defect": "most", "chemical_potentials_from_elements_at_0_K_eV": {"Co": -0.46, "Al": -0.94}, "in_equilibrium_with": ["solid CoP from the Materials Project"]}, "unpaired_electrons": {"+1": 1, "0": 2, "-1": 3}, "capture_of_a_carrier": {"charge_before": 0, "captures": "electron", "zero_phonon_line_eV": 1.41, "relaxation_energy_eV": 0.25, "mean_phonon_energy_meV": 45, "huang_rhys_factor": 5.5, "classical_barrier_to_nonradiative_capture_eV": 1.39, "emission_peak_if_radiative_eV": 1.17, "emission_width_at_300_K_eV": 0.3}}, "structure": {"cell": {"a": 5.479}, "sites": [["Al", "4a", 0, 0, 0], ["P", "4c", 0.25, 0.25, 0.25]], "relaxed_in": "r²SCAN", "starting_structure": "a measured one from the Crystallography Open Database"}, "ground_state": {"method": "r²SCAN", "program": "our DFT code", "energy_above_hull_meV_per_atom": 0, "magnetic_order": "none"}, "notes_on_the_results": {"notes": ["Charges from +2 to −4 were calculated, in a supercell of 54 atoms whose images lie 11.6 Å apart. There, at one mean-value k-point, away from Γ, VASP relaxed 32 defect structures with PBEsol, and then, with r²SCAN, the best at each charge that the defect held. A relaxation stops, often at its first step in the second functional, once it is predicted to gain under 4 meV more in the first or 8 meV in the second, and that gain is counted. One that runs out of steps may have up to 50 meV left. The size correction (after Kumagai and Oba) uses a static permittivity of 9.5.", "Aligned by the mean electrostatic potential, HSE06's valence-band top lies 0.32 eV below r²SCAN's, and its conduction-band bottom 0.04 eV above r²SCAN's, whose gap is 1.93 eV with the supercell's settings. Unless it is said below, a deep level stays put while those edges move, so its depth changes by that edge's shift.", "With r²SCAN, VASP also relaxed the states that are stable or nearly so in a larger supercell, of 128 atoms whose images lie 15.5 Å apart, and corrected them likewise. That changed their energies by −0.08 eV at +2, +0.05 eV at +1, +0.09 eV at 0 and 0.00 eV at −1. The results include those changes, while the structures, the relaxation that follows a capture and any other state's energy are the first cell's. Counting from the valence-band top, the first cell alone gave (+1/0) at 0.39 eV; (0/−1) at 0.97 eV.", "At a charge of 0, with two unpaired electrons and 88% of the atoms' spin on one Co, it has 4 P at 2.28 Å, where Al had 4 P at 2.37 Å. At a charge of −1, with three unpaired electrons and 90% of the atoms' spin on one Co, it has 4 P at 2.31 Å, where Al had 4 P at 2.37 Å. At a charge of +1, with one unpaired electron and 83% of the atoms' spin on one Co, it has 4 P at 2.23 Å, where Al had 4 P at 2.37 Å.", "At a charge of 0 the defect can capture an electron from the conduction-band bottom, which frees 1.41 eV. The atoms then move, by 1.1 amu^½ Å in mass-weighted distance, and give 0.25 eV to phonons, so the emission peaks at 1.17 eV. Of that relaxation, 0.06 eV is the correction for the cell's size, mostly for the ions' polarisation beyond it. The motion and its forces are only those within the cell. By the forces that set off that motion, the phonons' mean energy is 45 meV, and so the Huang–Rhys factor is 5.5. That makes the band 0.25 eV wide at half its height in the cold, and 0.30 eV at 300 K. The two states' parabolas cross 1.4 eV up, which is the classical barrier to capture without light. Any error in HSE06's gap passes into these energies. Stiff modes rule the phonons' mean energy, so the Huang–Rhys factor is a lower bound. This isn't the light of a transition within Co's own d or f shells, which wasn't calculated. In our tests in GaN, this method's emission peaks were 0.15 to 0.9 eV too low.", "With the Fermi level at the valence-band top, the formation energy is 13.53 eV at a charge of −4. By these runs that charge is never stable, and in a larger cell the defect may not keep it."]}, "run_times": {"this_property": ["Our DFT code, r²SCAN single point (2 atoms, 6×6×6 k-mesh): 3 s on 4 vCPUs (Intel Xeon).", "Our DFT code, HSE06 single point with band energies (2 atoms, 6×6×6 k-mesh, bands at 2 k-points): 7 s on 16 vCPUs (Intel Xeon).", "Our DFT code, r²SCAN single point with band energies (2 atoms, 432 k-points, bands at 4 k-points): 3 s on 4 vCPUs (Intel Xeon).", "Our DFT code, r²SCAN DFPT Γ-point phonons, permittivity and Born charges with their ground state (2 atoms, 6×6×6 k-mesh, 6×6×6 k-mesh for the density and further k-points of its own for the field's response): 7 s on 4 vCPUs (Intel Xeon).", "pydefect, finite-size charge corrections, 43 runs: 2 to 3 s each on 4 vCPUs, summing to 89 s.", "Its runs, timed or not, include those on the perfect crystal, and any on an element, but not those behind its hull of competing phases."]}}